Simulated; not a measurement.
{"subject": "Diffusion of one Al adatom on Ta(110) under 1.5% of biaxial compression", "series": ["Adatoms on Ta(110) under 1.5% of biaxial compression, in which the adatom changes", "Al adatoms on Ta(110), under strain, in which the biaxial strain changes"], "substrate": "The cell has Ta₆₄ and one adatom, in 11.24 × 11.24 Å at 109°, and is 22.5 Å high. It was cut from the bcc crystal (a = 3.294 Å in r²SCAN+rVV10), with close-packed rows along x, and its lowest 32 atoms are held. The clean slab was relaxed in each semilocal method, also from one random shake, which found nothing lower by over 0.02 eV. No other reconstruction was tried, whatever the real face does.", "method": {"r²SCAN+rVV10": "Plane-wave PAW in the DFT code, with a cutoff of 450 eV (the middle of a smooth one), 3 × 3 k-points centred on Γ, Gaussian smearing of 0.15 eV extrapolated to zero, and a dipole correction. Sites and saddles were run without spin, unless a test of each found a lower magnetic state. Each site and saddle is converged to 0.03 eV/Å on DFT's own forces, and each saddle's DFT curvature along its path is negative or nearly zero, unless a doubt says otherwise. Forces had an SCF tolerance of 1e-6 eV an atom, which is looser than the default. Each energy had the default, and the program's search for lower electronic states.", "PBEsol": "Converged in the same way at its own lattice constant (-0.4%), with a cutoff of 420 eV. Its points began at r²SCAN+rVV10's, and it had no search of its own for other sites or paths.", "RPBE": "Converged in the same way at its own lattice constant (+1.4%), with a cutoff of 420 eV. Its points began at r²SCAN+rVV10's, and it had no search of its own for other sites or paths.", "search": "The learned potential PET-MAD-S v1.6.0, corrected to this case's 13 r²SCAN+rVV10 points, proposed the structures. From 6 unlike places it found 1 site and traced 2 paths between sites, and 2 exchanges with one surface atom, of which DFT followed the lowest if it came within about 0.6 eV of the hops. Every energy here is DFT's, but which sites a saddle joins, and the stability of each point in other directions, rest on that corrected potential. An exchange that DFT didn't follow can still end far below the adatom's lowest site.", "left_out": "The energies have no zero-point or thermal part, and no spin–orbit coupling. The cell is neutral, and the surface has no defects but those named."}, "known_errors": ["No measurement on a strained, capped, alloyed or partly covered metal was compared. Against 87 measured barriers on flat faces, mostly of metals, r²SCAN+rVV10's median error is 26% (0.08 eV), more often too high than too low, which misses our mark of 20%. Between cases that share an adatom or a substrate and differ by over 0.1 eV, it has the right order in 169 of 186 pairs, with a mean error of 47% of the mean difference. The measurements have errors too, and those of different laboratories sometimes differ severalfold. On the 67 that all three have, the median errors are 25% in r²SCAN+rVV10, 26% in PBEsol and 19% in RPBE.", "Against 26 measured adsorption energies of metal atoms, nearly all on metals, r²SCAN+rVV10's median error is 26% (0.53 eV; always guessing the measured median gives 15%), and it binds too strongly in 21. That misses our mark of 10%.", "A harder search from other starts, begun on another potential, was made for 24 random cases of this sort. It changed none of 31 barriers by over 0.03 eV, and 2 more had a value in only one of the searches. Rearranged structures are only met by chance, and it met one over 0.1 eV below the usual search's lowest in 1 of those cases. In one its lowest site was 1.6 eV (20%) higher.", "In 15 random cases on flat metals, two more layers with a finer k-mesh and more vacuum changed barriers by a mean of 0.01 eV (2% of their mean size) and at most 0.03 eV, and adsorption energies by a mean of 0.04 eV (1% or less of their mean size) and at most 0.14 eV. In 1 case the larger cell gave no barrier. In one more the two cells' lowest sites were unlike structures, 2.8 eV apart.", "In 11 random cases on flat metals, a wider cell changed barriers by a mean of 0.01 eV (3% of their mean size) and at most 0.07 eV, and adsorption energies by a mean of 0.04 eV (1% of their mean size) and at most 0.11 eV. In one more the two cells' lowest sites were unlike structures, 1.1 eV apart."], "meanings": "An adsorption energy is from the clean slab and the free atom, and is negative where the atom binds. A barrier for hopping is the highest saddle on the lowest route that was found from the adatom's lowest site to a copy of it, less that site's energy. A structure counts as rearranged, and not as a site, if an atom of the slab has left its place, or if the adatom lies over 2 Å below where it would touch the slab from above (by covalent radii).", "energies_eV": {"barrier for hopping, in the easiest direction": {"r²SCAN+rVV10": 0.31, "PBEsol": 0.334, "RPBE": 0.313}, "adsorption energy": {"r²SCAN+rVV10": -4.015, "PBEsol": -3.918, "RPBE": -3.333}}, "agreement_between_methods": ["The barrier for hopping spans 0.024 eV among these 3 methods, or 8% of their mean size.", "The adsorption energy spans 0.682 eV among these 3 methods, or 18% of their mean size.", "They agree on the sign of each energy that more than one of them gives."], "rates_per_second": {"about": "At 25, 100, 250 and 400 °C, for crossing one copy of that saddle from the site that its barrier counts from, by transition-state theory with no tunnelling or recrossing. Every method takes r²SCAN+rVV10's prefactors, which treat the adatom alone, on a held slab, as a quantum harmonic oscillator. The prefactors haven't been checked against measurements, and an error of 0.1 eV in a barrier changes a rate 49-fold at 25 °C and 5.6-fold at 400 °C.", "hopping, in the easiest direction": {"prefactor": "5.1e12, 5.1e12, 5.0e12, 5.0e12 (from vibrations of 3.7, 6.3 and 8.2 THz at the site, and 4.7 and 8.2 THz across the saddle)", "r²SCAN+rVV10": "3.0e7, 3.3e8, 5.2e9, 2.4e10", "PBEsol": "1.2e7, 1.6e8, 3.0e9, 1.6e10", "RPBE": "2.6e7, 3.0e8, 4.8e9, 2.3e10", "fastest_over_slowest": "2.5, 2.1, 1.7, 1.5"}}, "routes_in_r²SCAN+rVV10": {"barrier for hopping, in the easiest direction": "Routes of this height span the whole plane. On the corrected potential one of them has 1 move, of 2.8 Å, and advances by (-2.8, 0.0) Å."}, "sites_and_saddles_in_r²SCAN+rVV10": {"lowest site": {"place": "a long bridge (the lattice's own site)", "nearest_neighbours_A": "2 Ta at 2.63, 2 Ta at 2.92", "height_over_the_clean_slab's_outermost_atom_A": 1.92, "most_displaced_atom_of_the_slab": "Ta, by 0.16 Å", "adatom's_Bader_charge_e": 0.15, "adatom's_Hirshfeld_moment_muB": 0.0, "change_in_the_work_function_eV": -0.27, "atoms_around_the_adatom_A": "Al 0.00 0.00 0.00; Ta -1.03 -1.45 -1.93; Ta 1.03 1.45 -1.93; Ta 1.84 -1.30 -1.85; Ta -1.85 1.30 -1.85; Ta 0.00 0.00 -4.18"}, "saddle of the hop": {"energy_over_the_lowest_site_eV": 0.31, "place": "a short bridge", "nearest_neighbours_A": "2 Ta at 2.63", "height_over_the_clean_slab's_outermost_atom_A": 2.08, "most_displaced_atom_of_the_slab": "Ta, by 0.15 Å", "adatom's_Bader_charge_e": 0.11, "adatom's_Hirshfeld_moment_muB": 0.0, "change_in_the_work_function_eV": -0.33, "adatom's_rough_share_of_the_motion_along_the_path": 0.97, "atoms_around_the_adatom_A": "Al 0.00 0.00 0.00; Ta 0.55 -1.40 -2.15; Ta -0.55 1.40 -2.15; Ta -2.27 -1.26 -1.96; Ta 2.27 1.26 -1.96; Ta -3.35 1.33 -2.03; Ta 3.35 -1.33 -2.03"}}, "clean_surface": {"work_function_eV": {"r²SCAN+rVV10": 5.06, "PBEsol": 4.91, "RPBE": 4.71}, "top_layer's_d_band_centre_from_the_Fermi_level_eV": {"r²SCAN+rVV10": {"Ta": 1.24}}}, "free_atom": {"moment_muB": {"r²SCAN+rVV10": 1.0, "PBEsol": 1.0, "RPBE": 1.0}}, "run_times": ["r²SCAN+rVV10 relaxation of a bulk metal in the DFT code (1 atoms): 12 s on 8 vCPUs (AMD EPYC).", "r²SCAN+rVV10 relaxation of a clean slab (64 atoms): 818 s on 16 vCPUs (AMD EPYC).", "search for sites and paths on the learned potential PET-MAD-S v1.6.0 (65 atoms): 137 s on 8 vCPUs (AMD EPYC).", "r²SCAN+rVV10 single points that steer the search in the DFT code, 3 runs (65 atoms): 85 to 364 s each on 16 vCPUs (AMD EPYC, Intel Xeon).", "search for sites and paths on the learned potential PET-MAD-S v1.6.0, corrected to the DFT points so far, 3 runs (65 atoms): 134 to 686 s each on 8 vCPUs (AMD EPYC).", "r²SCAN+rVV10 points that settle a minimum, and its search for lower states, in the DFT code (65 atoms): 1,416 s on 16 vCPUs (AMD EPYC).", "r²SCAN+rVV10 points that settle a saddle, and its search for lower states, in the DFT code (65 atoms): 3,728 s on 16 vCPUs (Intel Xeon).", "r²SCAN+rVV10 single point of a clean slab, with the search for lower states, in the DFT code (64 atoms): 825 s on 16 vCPUs (AMD EPYC).", "r²SCAN+rVV10 states of a free atom in the DFT code (1 atoms): 222 s on 8 vCPUs (AMD EPYC).", "r²SCAN+rVV10 single points for the adatom's vibrations in the DFT code, 2 runs (65 atoms): 589 to 747 s each on 16 vCPUs (AMD EPYC 9755, Intel Xeon 6975P-C).", "PBEsol relaxation of a bulk metal in the DFT code (1 atoms): 8 s on 8 vCPUs (AMD EPYC).", "PBEsol relaxation of a clean slab, 2 runs (64 atoms): 75 to 944 s each on 16 vCPUs (AMD EPYC, AMD EPYC 9755).", "PBEsol single point of a clean slab, with the search for lower states, in the DFT code (64 atoms): 721 s on 16 vCPUs (Intel Xeon).", "PBEsol states of a free atom in the DFT code (1 atoms): 65 s on 8 vCPUs (AMD EPYC).", "PBEsol points that settle a minimum, and its search for lower states, in the DFT code (65 atoms): 805 s on 16 vCPUs (Intel Xeon).", "PBEsol points that settle a saddle, and its search for lower states, in the DFT code (65 atoms): 522 s on 16 vCPUs (AMD EPYC).", "RPBE relaxation of a bulk metal in the DFT code (1 atoms): 9 s on 8 vCPUs (AMD EPYC).", "RPBE relaxation of a clean slab, 2 runs (64 atoms): 109 to 583 s each on 16 vCPUs (AMD EPYC, Intel Xeon).", "RPBE single point of a clean slab, with the search for lower states, in the DFT code (64 atoms): 486 s on 16 vCPUs (AMD EPYC).", "RPBE states of a free atom in the DFT code (1 atoms): 41 s on 8 vCPUs (AMD EPYC).", "RPBE points that settle a minimum, and its search for lower states, in the DFT code (65 atoms): 558 s on 16 vCPUs (AMD EPYC).", "RPBE points that settle a saddle, and its search for lower states, in the DFT code (65 atoms): 648 s on 16 vCPUs (AMD EPYC)."]}